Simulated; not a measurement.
{"formula": "YbAgGe", "space_group": "P-62m", "property": "the elastic constants, and the bulk, shear and Young's moduli", "method": {"name": "small strains, starting from the crystal as relaxed in vdW-DF-cx", "program": "VASP 6.6.1", "run_in": "vdW-DF-cx", "as_run": ["VASP strained the relaxed crystal, in vdW-DF-cx."], "in_general": "The cell is strained slightly along each independent direction, its atoms are relaxed, and the elastic constants are read from the stresses, in the ground state's own method and magnetic order. The moduli are Hill's means for a dense polycrystal at 0 K. They say how a perfect crystal gives at first, and nothing of when it yields or breaks. Our DFT code, VASP or ABINIT gives the forces and stresses, and our own scripts fit the constants to them. Outside our DFT code they also relax the atoms, and they correct VASP's stress for its cutoff."}, "notes": ["VASP strained the relaxed crystal, in vdW-DF-cx."], "structure": {"cell": {"a": 7.017, "c": 4.214}, "sites": [["Yb", "3f", 0.4213, 0, 0], ["Ag", "3g", 0.7543, 0, 0.5], ["Ge", "1a", 0, 0, 0], ["Ge", "2d", "1/3", "2/3", 0.5]], "relaxed_in": "vdW-DF-cx", "starting_structure": "a measured one from the Crystallography Open Database"}, "values": {"bulk_modulus_in_GPa": 80, "shear_modulus_in_GPa": 37, "Young's_modulus_in_GPa": 97}, "notes_on_the_results": {"notes": ["Elastic constants in GPa (atoms relaxed under strains of about 2%, x along a and y in the plane of a and b): C₁₁ = 119, C₁₂ = 50.9, C₁₃ = 67.5, C₃₃ = 109, C₄₄ = 56.0.", "A polycrystal, by Hill's mean: bulk modulus 79.9 GPa, shear modulus 37.2 GPa, Young's modulus 96.7 GPa, Poisson's ratio 0.30."]}, "run_times": {"this_calculation": ["The learned potential PET-OMat, finite-difference Hessian to precondition DFT's relaxation, 4 runs (9 atoms): 9 to 11 s each on 4 vCPUs (AMD EPYC), summing to 41 s.", "VASP, vdW-DF-cx relaxation in a fixed cell for the elastic constants, 4 runs (9 atoms, 896 k-points): from 18 min (3 steps) to 74 min (4 steps) on 16 vCPUs (AMD EPYC), summing to 2.9 h.", "Together these used 46 vCPU-hours."]}}